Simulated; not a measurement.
{"formula": "DyPt2Si2", "space_group": "P4/nmm", "property": "electric field gradients and quadrupole couplings", "method": {"name": "r²SCAN", "program": "our DFT code", "known_error": "These runs use's own PAW data, which differ from the ground state's."}, "notes": ["The gradients are for atoms at rest. Vzz is the tensor's principal value of largest size. A site's number counts its element's sites in the structure's order.", "Spin–orbit coupling is left out, which can move the gradients at and beside Pt. In our tests it moved some heavy elements' by next to nothing, and Bi's in Bi₂Se₃ by over half.", "In our tests on five metals of lanthanides with 4f in the core, each relaxed in both codes, our DFT code's and VASP's gradients at atoms other than the lanthanide and Pt differed by up to a quarter, and small ones and their asymmetries by more.", "The remaining notes are on the crystal's structure and ground state.", "Dy is calculated as trivalent, with its 4f electrons held in the core, so their moment and levels are left out. Its PAW file is pslibrary's, regenerated with an added f projector that was set by agreement with VASP.", "The ground state's values with spin–orbit coupling are our DFT code's without it, plus the changes that VASP finds in r²SCAN, since our DFT code can't add it with our PAW files that hold 4f electrons in the core."], "caution": "Some of these results are doubtful; see the notes after them.", "values": {"sites": {"Dy": {"Vzz_1e21_V_per_m2": null}, "Pt1": {"Vzz_1e21_V_per_m2": -8.23, "asymmetry": 0.0, "Vzz_axis": "along c"}, "Pt2": {"Vzz_1e21_V_per_m2": 1.39, "asymmetry": 0.0, "Vzz_axis": "along c (towards a neighbouring Si)"}, "Si1": {"Vzz_1e21_V_per_m2": -2.27, "asymmetry": 0.0}, "Si2": {"Vzz_1e21_V_per_m2": -0.8, "asymmetry": 0.0}}}, "structure": {"origin_choice": 2, "cell": {"a": 4.164, "c": 9.848}, "sites": [["Dy", "2c", 0.25, 0.25, 0.253], ["Pt", "2a", 0.75, 0.25, 0], ["Pt", "2c", 0.25, 0.25, 0.6245], ["Si", "2b", 0.75, 0.25, 0.5], ["Si", "2c", 0.25, 0.25, 0.866]], "relaxed_in": "r²SCAN", "starting_structure": "a calculated one from the Materials Project"}, "ground_state": {"method": "r²SCAN", "program": "our DFT code", "energy_above_hull_meV_per_atom": 0, "magnetic_order_without_4f_moments": "none"}, "notes_on_the_results": {"notes": ["In 10²¹ V/m², Vzz comes out as +5.51 (asymmetry 0.00) at Dy. That isn't given as a value, since the 4f electrons are frozen as a round shell, which leaves out their own gradient.", "At Pt2, a coarser mesh of k-points changes the gradient by 5%.", "By Löwdin's projections in our DFT code, Pt1's d orbitals hold 8.98 electrons, and dxy + dx²−y² − (dxz + dyz)/2 − dz² is −0.01, with z along the axis of Vzz; Pt2's d orbitals hold 8.92 electrons, and dxy + dx²−y² − (dxz + dyz)/2 − dz² is −0.04, with z along the axis of Vzz. These counts move charge from anions to cations, so they compare only between sites with like neighbours, and to about 0.03 electron. A positive imbalance makes Vzz more positive, but uneven p orbitals, which aren't counted, often outweigh it.", "The gradient at Pt1 and Pt2 is what is left of large parts that cancel.", "At Si1 and Si2, a coarser mesh of k-points may change the gradient by up to a quarter, or by 0.04 × 10²¹ V/m² where it is small.", "We haven't compared a gradient at Pt1 and Pt2 with measurement, so the known error doesn't cover it."]}, "run_times": {"this_property": ["Our DFT code, r²SCAN single point with electric field gradients (10 atoms, 2,352 k-points): 40 s on 4 vCPUs (Intel Xeon).", "Our DFT code, r²SCAN single point with electric field gradients on a coarser k-mesh as a check (10 atoms, 1,152 k-points): 57 s on 4 vCPUs (Intel Xeon).", "Our DFT code, r²SCAN single point (10 atoms, 576 k-points): 20 s on 4 vCPUs (AMD EPYC).", "Together these used 7.8 vCPU-minutes."]}}